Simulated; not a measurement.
{"formula": "K3Na3PbCl8", "space_group": "R-3m", "property": "relaxed structure and formation energy", "method": {"name": "r²SCAN+rVV10", "program": "dft"}, "notes": ["A learned potential took the relaxation's first steps, and DFT finished it. No distortion of lower symmetry was looked for, except any that an order of spins or orbitals brings, so the crystal may be unstable against one.", "The values with spin–orbit coupling rest on a further run, with no atom moved. All the others leave it out. In our tests on four compounds of Pb, formation energies lay 0.12 eV per atom below measured enthalpies on average without the coupling, and 0.03 below with it.", "The hull is built from a list of measured and predicted phases of these elements, in the same method. Most of those were relaxed by a learned potential and then loosely by DFT, which in a few left the potential's cell as it was.", "Without spin–orbit coupling, which lowers free atoms of Tl, Pb, Bi and Po, the cohesive energy is too high.", "A label such as Cl1 counts that element's sites, in the structure's order.", "The formation energy is relative to bcc K, bcc Na, fcc Pb and Cl₂ molecules.", "Our list of phases has no other structure of this formula, so none was compared.", "Without spin–orbit coupling, the gap in r²SCAN+rVV10 of a halide of Tl or Pb is typically about 10% too narrow.", "With spin–orbit coupling a gap in r²SCAN+rVV10 is usually too narrow, so it needn't be nearer the real one than the gap without."], "structure": {"cell": {"a": 8.216, "c": 21.304}, "sites": [["K", "9d", 0.5, 0, 0.5], ["Na", "9e", 0.5, 0, 0], ["Pb", "3a", 0, 0, 0], ["Cl", "6c", 0, 0, 0.2598], ["Cl", "18h", 0.1689, 0.8311, 0.0743]], "relaxed_in": "r²SCAN+rVV10", "before_relaxation": {"source": "a calculated one from the Alexandria database", "space_group": "R-3m", "cell": {"a": 8.443, "c": 21.735}, "sites": [["K", "9d", 0.5, 0, 0.5], ["Na", "9e", 0.5, 0, 0], ["Pb", "3a", 0, 0, 0], ["Cl", "6c", 0, 0, 0.2591], ["Cl", "18h", 0.166, 0.834, 0.0734]]}}, "values": {"formation_energy_eV_per_atom": -2.038, "energy_above_hull_meV_per_atom": 37, "cohesive_energy_eV_per_atom": 3.36, "band_gap_eV": 4.4, "gap_is_direct": false, "least_direct_gap_eV": 4.67, "density_g_per_cm3": 2.71, "volume_Å3_per_atom": 27.67, "magnetic_order": "none", "formation_energy_with_spin_orbit_eV_per_atom": -2.018, "band_gap_with_spin_orbit_eV": 3.84, "least_direct_gap_with_spin_orbit_eV": 4.06, "dimensions_of_bonding": 3, "is_polar": false, "nearest_neighbours_Å": {"Na–Cl": 2.84, "Pb–Cl": 2.88, "K–Cl": 3.09}, "neighbours": {"K": "6 Cl at 3.09 Å [KCl₆ octahedron, angles 83 to 97°]", "Na": "6 Cl at 2.84 Å [NaCl₆ octahedron]", "Pb": "6 Cl at 2.88 Å [PbCl₆ octahedron]", "Cl1": "3 Na at 2.84 Å and 3 K at 3.09 Å", "Cl2": "2 Na at 2.84 Å, 1 Pb at 2.88 Å and 2 K at 3.09 Å"}, "lowest_mixture_of_other_formulas": [{"formula": "K3PbCl5", "space_group": "Pnma", "share_of_atoms": 0.6, "formation_energy_eV_per_atom": -2.026, "structure_is_by_analogy": true}, {"formula": "NaCl", "space_group": "Fm-3m", "share_of_atoms": 0.4, "formation_energy_eV_per_atom": -2.147, "structure_is_from": "the Materials Project"}], "energy_above_that_mixture_meV_per_atom": 37}, "notes_on_the_results": {"notes": ["Through its 6 Cl, Na shares edges with 4 Na and 2 Pb. Through its 6 Cl, Pb shares edges with 6 Na. That count leaves out K.", "No moments survive from a start with parallel spins.", "The band gap is indirect, from a point near k = (0.23, 0.38, 1) to the zone-boundary point k = (0, 0, 1.5). The least direct gap lies at the zone-boundary point k = (0, 0, 1.5). Here k is in the reciprocal axes of the conventional cell."], "on_the_method": {"known_error": "On compounds with a large volume per atom in our tests, it missed measured formation enthalpies by 0.06 eV per atom and volumes by 1.7% on average. Its competing phases and elements may have used any of our builds. Put on one zero, their energies agreed within 0.13 meV per atom in nine of ten, but about one magnetic run in fifty ended in another state."}}, "run_times": {"relaxation_and_ground_state": ["The learned potential PET-MAD, first guess at the structure, which DFT may not use (15 atoms): 14 s on 4 vCPUs (Intel Xeon).", "r²SCAN+rVV10 single point, 3 runs (15 atoms): from 6 s (16 k-points) to 15 s (98 k-points) on 4 vCPUs (Intel Xeon), summing to 36 s.", "r²SCAN+rVV10 relaxation (15 atoms, 3×3×3 k-mesh, 5 steps): 8 s on 16 vCPUs (Intel Xeon).", "r²SCAN+rVV10 single point with band energies, 2 runs (15 atoms, 3×3×3 k-mesh): 8 s (bands at 25 k-points) and 10 s (bands at 36 k-points) on 16 vCPUs (Intel Xeon).", "r²SCAN+rVV10 single point with band energies (15 atoms, 3×3×3 k-mesh, bands at 7 k-points): 12 s on 4 vCPUs (Intel Xeon).", "r²SCAN+rVV10+SOC single point with band energies, 2 runs (15 atoms, 16 k-points): 5 s (bands at 10 k-points) and 5 s (with a search for the band edges over many further k-points) on 16 vCPUs (AMD EPYC).", "Together these used 14 vCPU-minutes."]}}